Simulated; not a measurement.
{"formula": "Na2NpSnO6", "space_group": "P2_1/c", "property": "Mössbauer parameters", "of": {"nucleus": "237Np"}, "method": {"name": "r²SCAN", "program": "dft", "known_error": "In our tests its isomer shifts missed 6 measured ones by 6 mm/s on average, of a range of 92."}, "notes": ["The parameters are for atoms at rest. They are calculated with harder PAW data than usual. Velocities are for the γ ray of 59.54 keV. They are calculated without the U, on the structure and in the magnetic order that r²SCAN+U gave. The coupling is eQVzz, for the ground level's tabulated quadrupole moment Q of +3886 mb (Stone, IAEA, INDC(NDS)-0833, 2021).", "The isomer shift is against NpAl₂, from the density at the nucleus by a straight line that is fitted to the measured shifts of 6 sites. So few sites, of which only one is in a metal, make the known error itself unsure. The one of Np(VI) was missed by 16 mm/s when it was left out of the fit. We haven't compared this nucleus's calculated couplings with measured ones.", "Spin–orbit coupling is left out, which can move the gradients at and beside Np and Sn. In our tests it moved some heavy elements' by next to nothing, and Bi's in Bi₂Se₃ by over half.", "The gradients are those of the magnetic state, whose order, uneven filling of the orbitals or slight distortion can give a site a gradient or an asymmetry that the structure's symmetry forbids.", "The line was fitted to shifts from −57 to +35 mm/s, so one outside that range may be further off.", "The remaining notes are on the crystal's structure and ground state.", "The ground state's moments on neptunium are the spins alone, without the orbital moments that spin–orbit coupling brings. The real moments on neptunium, and their order, may be quite different, or they may vanish.", "With spin–orbit coupling a gap in r²SCAN+U is usually too narrow, so it needn't be nearer the real one than the gap without.", "r²SCAN+U can choose the wrong magnetic order, or give one to a crystal that really has none."], "caution": "The crystal's structure or ground state is in some doubt; see the notes after the results.", "values": {"sites": {"Np": {"isomer_shift_mm_per_s": -62, "quadrupole_coupling_mm_per_s": null}}}, "structure": {"cell": {"a": 5.584, "b": 5.698, "c": 9.732, "beta": 124.9}, "sites": [["Na", "4e", 0.2591, 0.0375, 0.7506], ["Np", "2a", 0, 0, 0], ["Sn", "2d", 0.5, 0, 0.5], ["O", "4e", 0.1602, 0.0264, 0.2503], ["O", "4e", 0.25, 0.7057, 0.0471], ["O", "4e", 0.3433, 0.2056, 0.0461]], "relaxed_in": "r²SCAN+U (U = 1 eV on Np)", "starting_structure": "a calculated one from the Alexandria database"}, "ground_state": {"method": "r²SCAN+U", "program": "dft", "energy_above_hull_meV_per_atom": 33, "magnetic_order": "antiferromagnetic"}, "notes_on_the_results": {"notes": ["At Np the calculation gives a quadrupole coupling eQVzz of −17.74 mm/s, from Vzz = −9.07 at 67° to its shortest bond (to O) and η = 0.72, with Vzz in 10²¹ V/m².", "No quadrupole coupling is given as a value, since the f shell may be partly filled, and this calculation can't be relied on for which of its orbitals are filled.", "No hyperfine field is given, since at Np it usually comes mostly from the 5f electrons' orbital moment, which needs spin–orbit coupling.", "The remaining notes are on the crystal's structure and ground state.", "The electrons with a U may settle in several states, and this is the lowest that a search found in this cell."]}, "run_times": {"this_property": ["r²SCAN single point, 2 runs (20 atoms, spin-polarised): 16 s (36 k-points) and 96 s (150 k-points) on 16 vCPUs (Intel Xeon).", "r²SCAN single point with electric field gradients (20 atoms, 150 k-points, spin-polarised, 800 eV cutoff): 2.4 min on 16 vCPUs (Intel Xeon).", "Together these used 69 vCPU-minutes."]}}